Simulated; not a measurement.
{"fragment": "cyclo[CCCH2CHCCHCH2CH]", "formula": "C8H7", "face": "Ir(111)", "about": "Part of a network of reactions for the thermal atomic layer deposition of Ir on itself. The slab was cut from the crystal at rev-vdW-DF2's lattice (a = 3.859 Å), and is 11.1 Å thick, with its lowest 67% of atoms held. In rev-vdW-DF2's tests of this slab with Cl, CO and an adatom, a finer k-mesh than the energies' moved an energy of adsorption by up to 0.02 eV (1.0%), a wider cell (where the site was the same) by 0.05 eV (2.3%), and more held layers by 0.06 eV (2.9%), where the percentages are of those energies' mean size.", "method": "Plane-wave PAW DFT. rev-vdW-DF2 made the structures and vibrations, from starts that learned potentials proposed, and r²SCAN+rVV10, optB88-vdW and RPBE are single points on those structures. optB88-vdW is close kin to rev-vdW-DF2, so their agreement shows little, and RPBE has no dispersion, so it binds large fragments too weakly. A star marks what is adsorbed. Each fragment is alone in its cell on a clean face, where a film that grows is crowded and rough. Energies are electronic, with no zero-point energy unless they say so. The slab is Ir96, with its lowest 64 atoms held, in a cell of 1.03 nm² by 27.5 Å, with a dipole correction. Its k-mesh is 2×2 shifted for structures and 3×3 shifted for energies, which are extrapolated from a Gaussian smearing of 0.2 eV. Each energy had a search for lower electronic states. rev-vdW-DF2's also tested for a magnet, and the other methods have spin only where it found one. Free molecules and solids were relaxed in rev-vdW-DF2 too, in cells and meshes of their own, and each method has one cutoff for them and the slab. Atoms count as bonded within 1.22 times the sum of their covalent radii plus 0.1 Å, and hollows of different stacking aren't told apart. Wavenumbers are with the slab held still, so by the reduced mass the stretch of a bond to one of its atoms is too low, by up to about half where that atom is much the lighter.", "search": "The learned potential PET-MAD relaxed 112 starts, which were made by docking it at random sites. It then tried 96 changes to the lowest. Another learned potential relaxed 144 more starts. DFT relaxed 2 of the proposed structures.", "known_errors": ["Against 9 binding energies of H, O and small molecules on Ru, Rh and Ir, derived from measurements, the mean absolute error was 0.33 eV (29% of the mean size) in rev-vdW-DF2, 0.49 (43%) in r²SCAN+rVV10, 0.33 (29%) in optB88-vdW and 0.29 (25%) in RPBE. In rev-vdW-DF2, all of them were too strong. RPBE's error is mostly that of NH₃ and two alkanes, which it binds too weakly or not at all. In rev-vdW-DF2, 7 differences between them of over 0.2 eV (0.61 on average) were 25% off, and 100% had the right sign. So rev-vdW-DF2 missed our pass mark (0.2 eV and 25%, with differences under 50% off and 85% right in sign). Trends between faces are barely tested. No measured case had a halogen, a precursor or a large ligand, or was on Mo or a compound.", "A random 75 early fragments were searched again, about three times as hard and from another seed. In rev-vdW-DF2 that found a state over 0.1 eV lower (3% of a mean formation energy) in 6 of them, by at most 0.8 eV. The larger ones among them had had about 50 to 65 starts on PET-MAD, where later ones have 112."], "first_starts_that_became_something_else_on_PET-MAD": {"cyclo[CCCH2CHCCCH2CH]* + H*": 2, "cyclo[CCCH2CCCHCH2CH]* + H*": 2, "cyclo[CCCCH2CHCCHCH2]* + H*": 1, "[C]1[C][CH]2[CH2][CH][C]2[CH][CH2]1*": 1}, "formation_energy_eV": {"reaction": "8 CH4(g) → cyclo[CCCH2CHCCHCH2CH]* + 12.5 H2(g)", "rev-vdW-DF2": 7.1, "r²SCAN+rVV10": 7.92, "optB88-vdW": 7.36, "RPBE": 10.19, "range": "3.09 eV, 38% of their mean size (0.82 eV without RPBE)", "signs": "agree"}, "in_rev-vdW-DF2": {"bonded": "C to 2 Ir (×3); C to 1 Ir (×3)", "bonds_to_the_slab_Å": {"C1–Ir(s)": [2.02, 2.21], "C2–Ir(s)": [2.05, 2.23], "C6–Ir(s)": [2.19], "C8–Ir(s)": [2.02, 2.13], "C9–Ir(s)": [2.19], "C14–Ir(s)": [2.19]}, "own_bonds_Å": {"C1–C2": 1.42, "C2–C3": 1.51, "C3–C6": 1.53, "C6–C8": 1.51, "C8–C9": 1.5, "C9–C11": 1.53, "C1–C14": 1.48, "C11–C14": 1.53}, "bader_charge_e": -0.55, "bader_charges_e": {"C1": -0.23, "C2": -0.17, "C3": 0.06, "C6": -0.06, "C8": -0.23, "C9": -0.07, "C11": 0.05, "C14": -0.06}, "work_function_eV": {"clean": 5.75, "with_it": 4.64}, "d_band_centre_of_the_bonded_atoms_when_clean_eV": -2.13, "largest_move_of_a_slab_atom_Å": 0.19, "wavenumbers_cm-1": "197 227 234 284 310 334 401 407 426 445 460 494 597 642 679 721 809 821 863 868 896 931 941 960 982 1003 1068 1105 1124 1163 1177 1185 1260 1267 1304 1344 1399 1423 2853 2900 2933 2957 2970 2978 2997", "poses_and_their_eV_above_it_on_the_structures_mesh": [["C to 2 Ir (×3); C to 1 Ir (×3)", 0.0], ["C to 2 Ir (×3); C to 1 Ir (×3)", 0.07]], "structure_Å": "C1 0.00 0.00 1.60; C2 -0.58 -1.29 1.72; C3 -1.57 -1.74 2.77; H4 -1.43 -2.80 3.01; H5 -1.46 -1.16 3.70; C6 -2.94 -1.51 2.12; H7 -3.80 -1.83 2.72; C8 -3.05 -0.11 1.58; C9 -2.85 1.29 2.08; H10 -3.74 1.66 2.62; C11 -1.57 1.64 2.85; H12 -1.57 1.10 3.82; H13 -1.60 2.71 3.09; C14 -0.25 1.36 2.12; H15 0.61 1.78 2.66; Ir(s) -1.56 -0.17 0.05; Ir(s) 1.25 -0.12 0.02; Ir(s) -0.13 -2.51 0.14; Ir(s) -2.99 -2.52 0.17; Ir(s) -4.32 -0.13 0.01; Ir(s) -2.93 2.24 0.12; Ir(s) -0.16 2.26 0.13"}, "run_times": ["a search for a fragment's poses with the learned potential PET-MAD (111 atoms): 572 s on 16 vCPUs (AMD EPYC).", "relaxations with a learned potential, and not DFT (111 atoms): 13 s on one shared H100.", "rev-vdW-DF2 relaxation of a slab, 3 runs (96 to 111 atoms): 58 to 197 s each on 16 vCPUs (AMD EPYC).", "rev-vdW-DF2 single point on a slab, with a search for lower electronic states, 3 runs (96 to 111 atoms): 30 to 671 s each on 16 vCPUs (AMD EPYC).", "r²SCAN+rVV10 single point on a slab, with a search for lower electronic states, 2 runs (96 to 111 atoms): 206 to 341 s each on 16 vCPUs (AMD EPYC).", "optB88-vdW single point on a slab, with a search for lower electronic states, 2 runs (96 to 111 atoms): 52 to 94 s each on 16 vCPUs (AMD EPYC).", "RPBE single point on a slab, with a search for lower electronic states, 2 runs (96 to 111 atoms): 39 to 76 s each on 16 vCPUs (AMD EPYC).", "rev-vdW-DF2 force constants of an adsorbate by finite differences in the DFT code, 3 runs (111 atoms): 602 to 1,057 s each on 16 vCPUs (AMD EPYC)."]}